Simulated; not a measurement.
{"formula": "GeCl4", "space_group": "P2_1/c", "property": "spin–orbit splittings at the band edges", "method": {"name": "r²SCAN with spin–orbit coupling", "program": "dft", "known_error": "In our tests on 11 semiconductors with no atom heavier than tellurium, r²SCAN's split-off energies were typically 5% under the measured ones (in Carrier and Wei, arXiv:cond-mat/0403409), while its gaps are usually too narrow, and its spin splittings have had only one test against measurement (Sakano et al., arXiv:1205.3005)."}, "notes": ["The bands, and so the gap, were made self-consistent with spin–orbit coupling, with no atom moved.", "The crystal has an inversion, which with time reversal keeps every level twofold, so no band's spins are split.", "Coordinates of k are in the reciprocal axes of the conventional cell.", "The remaining notes are on the crystal's structure and ground state.", "In a crystal of molecules, the gap in r²SCAN+rVV10 was typically 35 to 45% narrower than by G₀W₀ in our tests."], "structure": {"cell": {"a": 9.487, "b": 6.345, "c": 9.565, "beta": 102.28}, "sites": [["Ge", "4e", 0.2481, 0.0764, 0.3646], ["Cl", "4e", 0.0683, 0.0729, 0.1902], ["Cl", "4e", 0.1942, 0.5811, 0.0409], ["Cl", "4e", 0.3087, 0.1089, 0.9214], ["Cl", "4e", 0.4231, 0.5807, 0.8047]], "relaxed_in": "r²SCAN+rVV10", "starting_structure": "a measured one from the Crystallography Open Database"}, "values": {"r²SCAN_gap_without_the_coupling_eV": 4.63, "r²SCAN_gap_with_the_coupling_eV": 4.63, "valence_top_at": "zone-boundary point k = (0.5, 0, 0)", "conduction_bottom_at": "Γ", "valence_spin_splitting_meV": 0, "valence_spin_splitting_coefficient_α_eV_Å": 0, "conduction_spin_splitting_meV": 0, "conduction_spin_splitting_coefficient_α_eV_Å": 0}, "ground_state": {"method": "r²SCAN+rVV10", "program": "dft", "energy_above_hull_meV_per_atom": 0, "magnetic_order": "none"}, "notes_on_the_results": {"notes": ["Without the coupling, neither edge is a threefold level that lies clear of the other bands, so no split-off energy is given.", "The remaining notes are on the crystal's structure and ground state.", "Its volume ends 5% smaller than in the measured structure from which it began. The calculation leaves out thermal and zero-point expansion."]}, "run_times": {"this_property": ["r²SCAN single point (20 atoms, 18 k-points): 13 s on 4 vCPUs (AMD EPYC).", "r²SCAN single point (20 atoms, 72 k-points): 9 s on 16 vCPUs (AMD EPYC).", "r²SCAN single point with band energies, 2 runs (20 atoms, 18 k-points): 15 s (bands at 34 k-points) and 16 s (bands at 73 k-points) on 16 vCPUs (AMD EPYC).", "r²SCAN+SOC single point with band energies (20 atoms, 18 k-points, with a search for the band edges over many further k-points): 23 s on 16 vCPUs (AMD EPYC).", "Together these used 18 vCPU-minutes."]}}